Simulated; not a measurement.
{"formula": "Ni2Co3O8", "space_group": "P-1", "property": "electric field gradients and quadrupole couplings", "method": {"name": "r²SCAN+U (U = 2.4 eV on Ni and 2.3 eV on Co)", "program": "our DFT code", "known_error": "These runs use our DFT code's usual PAW data, as the ground state did."}, "notes": ["The gradients are for atoms at rest. Vzz is the tensor's principal value of largest size. A coupling is the size of eQVzz/h, for the isotope's tabulated quadrupole moment Q (Stone, IAEA, INDC(NDS)-0833, 2021). A site's number counts its element's sites in the structure's order.", "The gradients are those of the magnetic state, whose order, uneven filling of the orbitals or slight distortion can give a site a gradient or an asymmetry that the structure's symmetry forbids. Where it makes a site's atoms differ, the largest is given. An NQR line leaves out the hyperfine field of that order, which would split it.", "The remaining notes are on the crystal's structure and ground state.", "The crystal's structure is within 0.1 Å of space group C2/m.", "r²SCAN+U can choose the wrong magnetic order, or give one to a crystal that really has none.", "With a U, an order of the d orbitals can distort a crystal far more than it really does."], "caution": "Some of these results are doubtful; see the notes after them.", "values": {"sites": {"Ni": {"Vzz_1e21_V_per_m2": 2.27, "asymmetry": 0.43, "isotope": "61Ni", "quadrupole_coupling_size_MHz": 8.9, "highest_NQR_line_MHz": 4.58}, "Co1": {"Vzz_1e21_V_per_m2": -4.6, "asymmetry": 0.24, "Vzz_axis": "towards a neighbouring O", "isotope": "59Co", "quadrupole_coupling_size_MHz": 46.7, "highest_NQR_line_MHz": 9.95}, "Co2": {"Vzz_1e21_V_per_m2": -13.6, "asymmetry": 0.59, "Vzz_axis": "towards a neighbouring O", "isotope": "59Co", "quadrupole_coupling_size_MHz": 138, "highest_NQR_line_MHz": 28.5}, "O1": {"Vzz_1e21_V_per_m2": -4.72, "asymmetry": 0.7, "isotope": "17O", "quadrupole_coupling_size_MHz": 2.92, "highest_NQR_line_MHz": 0.813}, "O2": {"Vzz_1e21_V_per_m2": -4.0, "asymmetry": 0.71, "isotope": "17O", "quadrupole_coupling_size_MHz": 2.48, "highest_NQR_line_MHz": 0.688}, "O3": {"Vzz_1e21_V_per_m2": -3.7, "asymmetry": 0.42, "isotope": "17O", "quadrupole_coupling_size_MHz": 2.29, "highest_NQR_line_MHz": 0.665}, "O4": {"Vzz_1e21_V_per_m2": -4.59, "asymmetry": 0.41, "isotope": "17O", "quadrupole_coupling_size_MHz": 2.84, "highest_NQR_line_MHz": 0.827}}}, "structure": {"cell": {"a": 4.807, "b": 5.372, "c": 5.382, "alpha": 62.53, "beta": 83.25, "gamma": 83.83}, "sites": [["Ni", "2i", 0.056, 0.2866, 0.2836], ["Co", "1a", 0, 0, 0], ["Co", "2i", 0.4982, 0.7467, 0.2505], ["O", "2i", 0.1521, 0.3514, 0.8912], ["O", "2i", 0.1519, 0.8923, 0.3499], ["O", "2i", 0.3586, 0.8986, 0.8932], ["O", "2i", 0.3665, 0.4053, 0.3929]], "relaxed_in": "r²SCAN+U (U = 2.4 eV on Ni and 2.3 eV on Co)", "starting_structure": "a calculated one from the Alexandria database"}, "ground_state": {"method": "r²SCAN+U", "program": "our DFT code", "energy_above_hull_meV_per_atom": 99, "magnetic_order": "antiferromagnetic", "kind_of_order_is_decided_in_this_method": false}, "notes_on_the_results": {"notes": ["By Löwdin's projections in our DFT code, Co1's d orbitals hold 7.30 electrons, and dxy + dx²−y² − (dxz + dyz)/2 − dz² is −0.06, with z along the axis of Vzz; Co2's d orbitals hold 7.12 electrons, and dxy + dx²−y² − (dxz + dyz)/2 − dz² is −0.40, with z along the axis of Vzz. These counts move charge from anions to cations, so they compare only between sites with like neighbours, and to about 0.03 electron. A positive imbalance makes Vzz more positive, but uneven p orbitals, which aren't counted, often outweigh it.", "The gradient at Ni is less sure than the known error says. In our repeats of gradients over 0.3 × 10²¹ V/m² that passed our other checks, our DFT code's and VASP's sizes differed by over a quarter at 17 of 48 sites of Ni, against 4% of the sites of most other elements.", "At Ni, O1, O2, O3 and O4, a coarser mesh of k-points may change the gradient by up to a quarter, or by 0.04 × 10²¹ V/m² where it is small.", "The remaining notes are on the crystal's structure and ground state.", "The crystal's relaxation began in space group C2/m with 13 atoms in the primitive cell, and didn't keep that symmetry.", "The magnetic order is undecided, since the lowest states are too close to rank with confidence.", "The electrons with a U may settle in several states, and this is the lowest that a search found in this cell.", "The crystal comes out as a metal with its U, which suits insulators: a U favours moments, and an order of charges or orbitals that would open a gap can be missed."]}, "run_times": {"this_property": ["Our DFT code, r²SCAN+U single point with electric field gradients (26 atoms, 432 k-points, spin-polarised): 4.3 min on 16 vCPUs (Intel Xeon).", "Our DFT code, r²SCAN+U single point with electric field gradients on a coarser k-mesh as a check (26 atoms, 240 k-points, spin-polarised): 3.6 min on 16 vCPUs (Intel Xeon).", "Our DFT code, r²SCAN+U single point (26 atoms, 168 k-points, spin-polarised): 3.8 min on 16 vCPUs (AMD EPYC).", "Together these used 3.1 vCPU-hours."]}}